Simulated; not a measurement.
{"series": "Guests put into the same voids of amorphous Ti₃₈B₂₅N₃₇, in which only the guest changes", "guest": "Ta", "host": "amorphous Ti₃₈B₂₅N₃₇", "what": "One extra Ta atom, put in turn into each cell's roomiest void and the roomiest that lies 4.5 Å or more from that, and the lowest way that was found out of the place in which it comes to rest. That can be the site of a host atom, which it has pushed away. These are single hops, often uphill or with neighbours moving too, and not a path across the film.", "method": "Plane-wave PAW DFT in our DFT code, in neutral cells at the host's own lattice, with a Gaussian smearing of 0.1 eV and no vibrational terms. r²SCAN relaxed the atoms to about 0.025 eV/Å, and ran climbing-image elastic bands to 0.06, at the one k-point (¼, ¼, ¼) and without the program's default test that a top has only one unstable direction. Its energies are single points with a search for lower electronic states, on a shifted 2×2×2 mesh, with a smooth cutoff centred on 510 eV, and are extrapolated to no smearing. PBEsol and RPBE have the same structures, scaled to the host's volume in that functional, with no relaxation or search of their own, so a very low barrier can come out negative. They start from r²SCAN's state, or for a foreign guest from V to Ni afresh, with a moment on it.", "search": "The learned potential PET-MAD-S 1.6 let the guest fall, up to six times, to any lower state that it found within 2 Å or behind a barrier under 0.3 eV. It then pulled it in up to 16 directions until it rested in a well 2 Å or more away, and relaxed up to six of those paths. r²SCAN ran up to four of the lowest. From r²SCAN's start, another learned potential then made bands to up to 32 points around the guest, and r²SCAN ran up to three of the lowest. Where r²SCAN met a lower start, both searches proposed again from there, for up to six rounds in all. r²SCAN's lowest band from the last start that moves the guest 1.8 Å or more is given, with any that ends in a well preferred. In 2 of the voids a like guest's result pointed to a much lower path or site, so its path, or its whole structure with this guest in its place, was tried too, with more rounds from any lower start. ", "definitions": "The solution energy is the cell's with the guest, less the host's and that of an atom of the guest's element. Where the host relaxed to a lower state once the guest was taken out, that state is the reference (host_settled_by_eV). The barrier is the path's top over its start, and the top over the element is the sum of those two. Any settling of the glass along the path counts in its top and end. An element's reference is its crystal, relaxed in each functional: body-centred cubic Ta. A rate is (kT/h) exp(−barrier/kT), with that prefactor assumed, for a guest that is already at the start. It ignores the hop back, and so is no rate of diffusion. Neighbours lie within 0.45 Å of the sum of the two covalent radii. Charges and volumes are Bader's, and are null where the program warned of unstable basins at or beside the guest, and for Be, whose charges proved erratic. Moments are Hirshfeld's, and in a host that is otherwise no magnet a small one on the cell alone may be an artefact. atoms_near lists those within 3.6 Å of the guest, by their x, y and z from it in Å. band is at the one k-point, and gives each image's distance of the guest from its start in Å, and its energy in eV. Of the other bands, an unfinished one was usually stopped as too high, so its top is no saddle, and one to no well ends under 0.05 eV below its top. band's_warnings are the program's own codes. estimated_change_at_a_relaxed_volume_eV comes from the pressures and the bulk modulus, and isn't included in any value.", "lab_check": "This missed its check. It rests on three loose measurements of Cu's activation energy, with a mark of 25% on average. The last probably includes the energy of solution, and our mean top over the element is 58% under it. We found no value that we could use for amorphous Ta–N, Ta–Si–N, Ti–Si–N, W–N or a carbide. In 32 scored cases in metallic glasses the same barrier was on average 53% off, and too low in all. So these single hops' barriers and rates shouldn't be taken for those of long-range diffusion. No solution energy was checked.", "known_errors": "Sites differ, so in nitrides and carbides a case's mean solution energy has a standard error of about 0.24 eV (34% of its typical size), and its mean barrier one of 0.23 eV (18%). In other hosts those are 0.16 eV (26%) and 0.18 eV (16%). A missed path leaves a barrier too high, and a missed site leaves a solution energy too high and usually its barrier too low. A settling of the glass that no run exposed counts as binding, and leaves a solution energy too low. The later rounds of the search lowered the first round's top by over 0.1 eV in 161 of 791 voids. In 5% of hops the motion across the top is chiefly the host's, so the barrier of the guest's own step may differ. In 15 cases, a search twice as hard from another seed moved 90 solution energies by a mean of 0.24 eV (31% of their mean size): 22 down and 14 up by over 0.1 eV, and at worst by 2.0. It moved 88 barriers by a mean of 0.29 eV (22% of their mean size): 22 down and 24 up by over 0.1 eV, and at worst by 2.5. It moved those 15 cases' mean barriers by a mean of 0.16 eV (12% of their mean size). Going from the one k-point to the mesh moved 1309 barriers of voids and vacancies by a mean of 0.05 eV (5% of their mean size), and a 3×3×3 mesh then moved 16 voids' barriers by a mean of 0.02 eV (1% of their mean size). VASP's r²SCAN, on the same structures, differed from 23 barriers by a mean of 0.005 eV (0.5% of their mean size). The test of a top's order left 13 voids' barriers unchanged, 12 of them in metallic glasses. Three more, in trial cells of nitrides, gave no comparison, as the repeat found a lower start. No larger cell was tried.", "the_host": {"cells": "3 periodic cells with no surface, chosen from four or five for a low energy and no strong Bragg peak, though so small a cell can be partly ordered or demixed. Learned potentials quenched them from the melt (NEP89, under 1 GPa, at about 7 and 8 K/ps; PET-MAD-S 1.6 at about 300 K/ps), with springs to keep hot anions from pairing. The learned PET-MAD-S 1.6 annealed each briefly and kept whichever of 400 or more local disturbances, swaps of unlike atoms among them, lowered it, and r²SCAN relaxed it to about zero stress. Such a glass can still settle further, and a deposited film can be more porous, less pure or crystalline.", "atoms_in_a_cell": {"B": 30, "N": 45, "Ti": 45}, "in_r²SCAN_without_spin": {"density_g_cm3": 4.27, "one_cell's_rough_bulk_modulus_GPa": 180, "states_at_the_Fermi_level_per_eV_and_atom": 0.31, "mean_Bader_charges_e": {"B": 0.27, "N": -1.88, "Ti": 1.7}}}, "over_the_voids": {"solution_energy_eV": {"count": 6, "r²SCAN's_range": [1.24], "r²SCAN's_standard_error": 0.37, "methods'_agreement_beyond_0.05_eV": {"on_each_member's_sign": {"agree": 4, "disagree": 1, "too_close_to_tell": 1}, "on_each_pair's_order": {"agree": 14, "disagree": 1}}}, "barrier_eV": {"count": 6, "r²SCAN's_range": [1.25, 3.76], "r²SCAN's_standard_error": 0.41, "methods'_agreement_beyond_0.05_eV": {"on_each_member's_sign": {"agree": 6, "disagree": 0}, "on_each_pair's_order": {"agree": 15, "disagree": 0}}}, "top_over_the_element_eV": {"count": 6, "r²SCAN's_range": [1.26, 2.64], "r²SCAN's_standard_error": 0.24, "methods'_agreement_beyond_0.05_eV": {"on_each_member's_sign": {"agree": 6, "disagree": 0}, "on_each_pair's_order": {"agree": 14, "disagree": 0, "too_close_to_tell": 1}}}}, "voids": [{"cell": 1, "solution_energy_eV": {"r²SCAN": 0.14, "PBEsol": -0.51, "RPBE": 0.25}, "barrier_eV": {"r²SCAN": 1.95, "PBEsol": 2.03, "RPBE": 1.94}, "top_over_the_element_eV": {"r²SCAN": 2.09, "PBEsol": 1.52, "RPBE": 2.19}, "end_over_start_eV": {"r²SCAN": 1.53, "PBEsol": 1.51, "RPBE": 1.41}, "log10_of_the_hop's_rate_per_s": {"100 °C": {"r²SCAN": -13.5, "PBEsol": -14.6, "RPBE": -13.4, "spread": 1.2}, "400 °C": {"r²SCAN": -1.5, "PBEsol": -2.1, "RPBE": -1.4, "spread": 0.7}}, "in_r²SCAN": {"start's_distance_from_the_void_Å": 0.9, "at_the_start": {"neighbours": {"B": {"count": 2, "shortest_Å": 2.24, "mean_Å": 2.31}, "N": {"count": 4, "shortest_Å": 2.08, "mean_Å": 2.17}, "Ti": {"count": 10, "shortest_Å": 2.65, "mean_Å": 3.11}}, "charge_e": 1.41, "volume_Å³": 14.3, "moment_μB": 0.0, "atoms_near": "N -0.99 -1.81 -0.28; N 1.19 1.80 -0.05; N -1.89 0.94 -0.63; N 1.75 -1.27 0.50; B -0.98 -1.62 1.21; B -1.03 -0.03 2.15; Ti -0.57 2.31 -1.17; Ti 2.61 0.53 0.50; Ti -2.72 -0.41 0.50; Ti 1.08 -1.03 2.39; Ti 0.61 2.11 2.03; Ti 0.62 -3.06 0.46; Ti -0.47 -2.34 -2.18; N 2.04 0.69 2.53; N 1.22 -1.32 -2.89; Ti 0.05 0.27 -3.43; N -1.57 -0.96 -2.99; B 1.53 3.13 -0.61"}, "host_atoms_displaced_over_1_Å_at_the_start": {}, "rise_in_the_cell's_pressure_on_insertion_GPa": 0.74, "estimated_change_at_a_relaxed_volume_eV": {"solution_energy": -0.01, "barrier": -0.01}, "at_the_top": {"neighbours": {"B": {"count": 1, "shortest_Å": 2.72, "mean_Å": 2.72}, "N": {"count": 5, "shortest_Å": 2.09, "mean_Å": 2.25}, "Ti": {"count": 8, "shortest_Å": 2.56, "mean_Å": 2.97}}, "charge_e": 1.41, "volume_Å³": 14.7, "moment_μB": 0.0, "cell's_moment_μB": 0.3}, "moving_most_across_the_top": "Ti, 2.8 Å from the guest", "at_the_end": {"neighbours": {"B": {"count": 3, "shortest_Å": 2.27, "mean_Å": 2.65}, "N": {"count": 4, "shortest_Å": 1.95, "mean_Å": 2.13}, "Ti": {"count": 7, "shortest_Å": 2.57, "mean_Å": 3.01}}, "charge_e": 1.65, "volume_Å³": 13.3, "moment_μB": 0.0, "cell's_moment_μB": 0.7}, "jump_Å": 3.14, "neighbours_left_behind": 11, "other_atoms_that_moved_over_1_Å": ["Ti 2.1"], "band": [[0.0, 0.0], [0.0, 0.08], [0.7, 0.7], [1.2, 1.68], [1.5, 1.95], [1.8, 2.01], [2.0, 1.78], [2.1, 1.48], [2.5, 1.47], [2.9, 1.66], [3.1, 1.57]], "band's_warnings": ["neb_end_point"], "other_bands'_tops_eV": ["2.03", "2.68 (unfinished)", "2.83 (unfinished)", "2.84 (unfinished)", "2.97 (unfinished)"], "moved_with_spin": false, "rise_in_the_cell's_pressure_from_start_to_top_GPa": 0.15}}, {"cell": 1, "barrier_eV": {"PBEsol": 1.44, "RPBE": 1.42}, "end_over_start_eV": {"PBEsol": 1.05, "RPBE": 1.01}, "log10_of_the_hop's_rate_per_s": {"100 °C": {"r²SCAN": -5.4, "PBEsol": -6.5, "RPBE": -6.3, "spread": 1.1}, "400 °C": {"r²SCAN": 3.0, "PBEsol": 2.4, "RPBE": 2.5, "spread": 0.6}}, "in_r²SCAN": {"start's_distance_from_the_void_Å": 0.3, "at_the_start": {"neighbours": {"B": {"count": 3, "shortest_Å": 2.32, "mean_Å": 2.37}, "N": {"count": 4, "shortest_Å": 2.06, "mean_Å": 2.18}, "Ti": {"count": 8, "shortest_Å": 2.8, "mean_Å": 3.02}}, "charge_e": 1.76, "volume_Å³": 12.1, "moment_μB": 0.0}, "host_atoms_displaced_over_1_Å_at_the_start": {"N": 1}, "rise_in_the_cell's_pressure_on_insertion_GPa": 1.0, "estimated_change_at_a_relaxed_volume_eV": {"solution_energy": -0.02, "barrier": 0.02}, "at_the_top": {"neighbours": {"B": {"count": 3, "shortest_Å": 2.47, "mean_Å": 2.59}, "N": {"count": 5, "shortest_Å": 2.03, "mean_Å": 2.33}, "Ti": {"count": 6, "shortest_Å": 2.58, "mean_Å": 3.06}}, "charge_e": 1.57, "volume_Å³": 14.2, "moment_μB": 0.0, "atoms_near": "N -1.03 -1.75 -0.10; N 1.65 -0.22 1.39; N -0.13 2.34 0.04; N -0.96 0.43 2.22; B 1.43 -0.49 -1.96; B -1.38 2.01 -0.62; Ti 0.72 1.60 1.90; N -2.38 1.19 0.05; Ti 0.46 1.54 -2.17; B -2.12 -1.59 0.88; Ti -0.24 -2.00 -2.04; Ti 0.16 -1.82 2.30; B -1.79 -0.77 2.54; B 2.70 0.70 -1.65; B 2.01 -2.14 -1.86"}, "moving_most_across_the_top": "the guest", "at_the_end": {"neighbours": {"B": {"count": 3, "shortest_Å": 2.27, "mean_Å": 2.41}, "N": {"count": 4, "shortest_Å": 2.0, "mean_Å": 2.15}, "Ti": {"count": 6, "shortest_Å": 2.64, "mean_Å": 3.02}}, "charge_e": 1.28, "volume_Å³": 16.6, "moment_μB": 0.0}, "jump_Å": 2.22, "neighbours_left_behind": 9, "other_atoms_that_moved_over_1_Å": ["N 1.4"], "band": [[0.0, 0.0], [0.2, 0.21], [0.6, 0.66], [0.9, 1.07], [1.4, 1.41], [1.8, 1.08], [2.1, 0.97], [2.2, 0.91]], "other_bands'_tops_eV": ["1.41", "1.41", "1.85 (unfinished)", "2.99 (unfinished)"], "moved_with_spin": false, "rise_in_the_cell's_pressure_from_start_to_top_GPa": -0.44}}, {"cell": 2, "solution_energy_eV": {"r²SCAN": 1.24, "PBEsol": 0.75, "RPBE": 1.22}, "barrier_eV": {"r²SCAN": 1.25, "PBEsol": 1.22, "RPBE": 1.14}, "top_over_the_element_eV": {"r²SCAN": 2.48, "PBEsol": 1.96, "RPBE": 2.36}, "end_over_start_eV": {"r²SCAN": -0.45, "PBEsol": -0.4, "RPBE": -0.42}, "log10_of_the_hop's_rate_per_s": {"100 °C": {"r²SCAN": -3.9, "PBEsol": -3.5, "RPBE": -2.5, "spread": 1.4}, "400 °C": {"r²SCAN": 3.8, "PBEsol": 4.0, "RPBE": 4.6, "spread": 0.8}}, "in_r²SCAN": {"start's_distance_from_the_void_Å": 0.3, "at_the_start": {"neighbours": {"N": {"count": 6, "shortest_Å": 2.13, "mean_Å": 2.25}, "Ti": {"count": 10, "shortest_Å": 2.73, "mean_Å": 3.07}}, "charge_e": 1.72, "volume_Å³": 12.8, "moment_μB": 0.0}, "host_atoms_displaced_over_1_Å_at_the_start": {}, "rise_in_the_cell's_pressure_on_insertion_GPa": 2.54, "estimated_change_at_a_relaxed_volume_eV": {"solution_energy": -0.14, "barrier": 0.04}, "at_the_top": {"neighbours": {"N": {"count": 6, "shortest_Å": 1.99, "mean_Å": 2.25}, "Ti": {"count": 8, "shortest_Å": 2.53, "mean_Å": 3.02}}, "charge_e": 1.85, "volume_Å³": 13.0, "moment_μB": 0.0, "cell's_moment_μB": 0.9, "atoms_near": "N 0.22 -0.23 1.97; N 0.90 -0.13 -1.92; N -0.14 2.17 0.03; N -0.63 -2.08 0.21; N 2.02 -1.20 0.12; Ti 0.44 -2.05 -1.40; Ti -0.66 1.68 1.95; N -2.25 0.22 -1.48; Ti 0.96 -2.14 1.49; Ti -1.99 2.15 -0.87; B 1.76 0.94 -2.32; Ti 1.82 2.51 0.33; Ti -0.69 0.37 -3.13; Ti 1.90 0.56 2.66; N -1.13 -1.85 -2.58; N 2.54 1.83 -1.41; B -2.34 -1.04 -2.28; Ti -2.12 -2.45 1.32; B -0.08 3.41 -0.87"}, "moving_most_across_the_top": "the guest", "at_the_end": {"neighbours": {"B": {"count": 1, "shortest_Å": 2.58, "mean_Å": 2.58}, "N": {"count": 6, "shortest_Å": 2.0, "mean_Å": 2.13}, "Ti": {"count": 7, "shortest_Å": 2.53, "mean_Å": 2.92}}, "charge_e": 2.07, "volume_Å³": 11.0, "moment_μB": 0.0}, "jump_Å": 2.38, "neighbours_left_behind": 9, "other_atoms_that_moved_over_1_Å": ["Ti 2.1"], "band": [[0.0, 0.0], [0.1, 0.35], [0.2, 0.21], [0.2, 0.22], [0.2, 0.19], [0.4, 0.51], [1.1], [1.8, 0.73], [1.9, -0.09], [2.0, -0.09], [2.4, -0.5]], "other_bands'_tops_eV": ["1.11", "2.42 (unfinished)", "2.56 (unfinished)", "2.68 (unfinished)"], "moved_with_spin": false, "rise_in_the_cell's_pressure_from_start_to_top_GPa": -0.36}}, {"cell": 2, "solution_energy_eV": {"r²SCAN": -0.55, "PBEsol": -1.08, "RPBE": -0.45}, "barrier_eV": {"r²SCAN": 1.81, "PBEsol": 1.82, "RPBE": 1.75}, "top_over_the_element_eV": {"r²SCAN": 1.26, "PBEsol": 0.74, "RPBE": 1.3}, "end_over_start_eV": {"r²SCAN": -0.04, "RPBE": -0.01}, "log10_of_the_hop's_rate_per_s": {"100 °C": {"r²SCAN": -11.5, "PBEsol": -11.7, "RPBE": -10.7, "spread": 1.0}, "400 °C": {"r²SCAN": -0.4, "PBEsol": -0.5, "RPBE": 0.1, "spread": 0.6}}, "in_r²SCAN": {"start's_distance_from_the_void_Å": 0.2, "at_the_start": {"neighbours": {"B": {"count": 3, "shortest_Å": 2.28, "mean_Å": 2.61}, "N": {"count": 5, "shortest_Å": 2.06, "mean_Å": 2.2}, "Ti": {"count": 7, "shortest_Å": 2.63, "mean_Å": 2.97}}, "charge_e": 1.65, "volume_Å³": 12.4, "moment_μB": 0.0}, "host_atoms_displaced_over_1_Å_at_the_start": {}, "rise_in_the_cell's_pressure_on_insertion_GPa": 1.36, "estimated_change_at_a_relaxed_volume_eV": {"solution_energy": -0.04, "barrier": -0.01}, "at_the_top": {"neighbours": {"B": {"count": 3, "shortest_Å": 2.24, "mean_Å": 2.43}, "N": {"count": 4, "shortest_Å": 1.98, "mean_Å": 2.33}, "Ti": {"count": 7, "shortest_Å": 2.73, "mean_Å": 3.04}}, "charge_e": 1.79, "volume_Å³": 13.1, "moment_μB": 0.0}, "moving_most_across_the_top": "the guest", "at_the_end": {"neighbours": {"B": {"count": 4, "shortest_Å": 2.24, "mean_Å": 2.48}, "N": {"count": 3, "shortest_Å": 2.08, "mean_Å": 2.13}, "Ti": {"count": 7, "shortest_Å": 2.85, "mean_Å": 3.05}}, "charge_e": 1.66, "volume_Å³": 13.3, "moment_μB": 0.0}, "jump_Å": 2.71, "neighbours_left_behind": 9, "other_atoms_that_moved_over_1_Å": ["Ti 2.8"], "band": [[0.0, 0.0], [0.1, 0.87], [0.2, 1.53], [0.5, 1.04], [0.5, 1.15], [0.6, 1.16], [1.0, 1.54], [1.5, 1.7], [2.0, 1.22], [2.5, 0.19], [2.7, -0.13]], "other_bands'_tops_eV": ["4.01", "4.03", "4.05", "4.25 (unfinished)", "5.25 (unfinished)", "6.56 (unfinished)"], "proposed_paths_that_gave_no_band": 1, "moved_with_spin": false, "rise_in_the_cell's_pressure_from_start_to_top_GPa": 0.11}}, {"cell": 3, "solution_energy_eV": {"r²SCAN": -1.12, "PBEsol": -1.48, "RPBE": -0.99}, "barrier_eV": {"r²SCAN": 3.76, "PBEsol": 3.59, "RPBE": 3.45}, "top_over_the_element_eV": {"r²SCAN": 2.64, "PBEsol": 2.11, "RPBE": 2.47}, "end_over_start_eV": {"r²SCAN": 3.32, "PBEsol": 3.03, "RPBE": 3.09}, "log10_of_the_hop's_rate_per_s": {"100 °C": {"r²SCAN": -37.9, "PBEsol": -35.6, "RPBE": -33.8, "spread": 4.1}, "400 °C": {"r²SCAN": -15.0, "PBEsol": -13.7, "RPBE": -12.7, "spread": 2.3}}, "in_r²SCAN": {"start's_distance_from_the_void_Å": 0.1, "at_the_start": {"neighbours": {"B": {"count": 4, "shortest_Å": 2.31, "mean_Å": 2.35}, "N": {"count": 4, "shortest_Å": 1.99, "mean_Å": 2.07}, "Ti": {"count": 7, "shortest_Å": 2.84, "mean_Å": 2.92}}, "charge_e": 1.93, "volume_Å³": 10.7, "moment_μB": 0.0}, "host_atoms_displaced_over_1_Å_at_the_start": {}, "rise_in_the_cell's_pressure_on_insertion_GPa": 2.0, "estimated_change_at_a_relaxed_volume_eV": {"solution_energy": -0.09, "barrier": -0.01}, "at_the_top": {"neighbours": {"B": {"count": 3, "shortest_Å": 2.25, "mean_Å": 2.55}, "N": {"count": 6, "shortest_Å": 2.03, "mean_Å": 2.26}, "Ti": {"count": 6, "shortest_Å": 2.59, "mean_Å": 2.84}}, "charge_e": 1.88, "volume_Å³": 11.4, "moment_μB": 0.0}, "moving_most_across_the_top": "the guest", "at_the_end": {"neighbours": {"B": {"count": 3, "shortest_Å": 2.25, "mean_Å": 2.46}, "N": {"count": 5, "shortest_Å": 2.03, "mean_Å": 2.12}, "Ti": {"count": 8, "shortest_Å": 2.64, "mean_Å": 3.02}}, "charge_e": 1.94, "volume_Å³": 11.1, "moment_μB": 0.0}, "jump_Å": 2.99, "neighbours_left_behind": 10, "other_atoms_that_moved_over_1_Å": [], "band": [[0.0, 0.0], [0.1, 0.32], [0.7, 1.81], [1.3, 2.39], [1.6, 2.54], [1.8, 2.6], [1.9, 2.76], [2.1, 3.27], [2.4, 3.79], [2.8, 3.48], [3.0, 3.3]], "other_bands'_tops_eV": ["3.84", "4.35 (unfinished)", "4.36 (unfinished)", "4.73 (unfinished)", "5.02 (unfinished)"], "moved_with_spin": false, "rise_in_the_cell's_pressure_from_start_to_top_GPa": 0.15}}, {"cell": 3, "took_the_site_of_a_host_atom": "N", "doubts": ["Some of these results are doubtful; see the notes after them."], "solution_energy_eV": {"PBEsol": -1.71, "RPBE": -0.88}, "barrier_eV": {"r²SCAN": 3.06, "PBEsol": 3.17, "RPBE": 2.67}, "top_over_the_element_eV": {"PBEsol": 1.46, "RPBE": 1.78}, "end_over_start_eV": {"r²SCAN": 2.86, "PBEsol": 2.91, "RPBE": 2.49}, "log10_of_the_hop's_rate_per_s": {"100 °C": {"r²SCAN": -28.4, "PBEsol": -30.0, "RPBE": -23.2, "spread": 6.8}, "400 °C": {"r²SCAN": -9.7, "PBEsol": -10.6, "RPBE": -6.8, "spread": 3.8}}, "host_settled_by_eV": {"r²SCAN": 0.52}, "in_r²SCAN": {"start's_distance_from_the_void_Å": 2.9, "at_the_start": {"neighbours": {"B": {"count": 3, "shortest_Å": 2.37, "mean_Å": 2.49}, "N": {"count": 5, "shortest_Å": 2.03, "mean_Å": 2.32}, "Ti": {"count": 7, "shortest_Å": 2.75, "mean_Å": 3.1}}, "charge_e": 1.64, "volume_Å³": 13.1, "moment_μB": 0.0}, "host_atoms_displaced_over_1_Å_at_the_start": {"B": 2, "N": 2, "Ti": 2}, "rise_in_the_cell's_pressure_on_insertion_GPa": 0.45, "estimated_change_at_a_relaxed_volume_eV": {"solution_energy": 0.01, "barrier": -0.08}, "at_the_top": {"neighbours": {"B": {"count": 2, "shortest_Å": 2.39, "mean_Å": 2.41}, "N": {"count": 4, "shortest_Å": 2.02, "mean_Å": 2.13}, "Ti": {"count": 7, "shortest_Å": 2.54, "mean_Å": 3.01}}, "charge_e": 1.35, "volume_Å³": 14.4, "moment_μB": 0.0}, "moving_most_across_the_top": "N, 2.1 Å from the guest", "at_the_end": {"neighbours": {"B": {"count": 2, "shortest_Å": 2.35, "mean_Å": 2.4}, "N": {"count": 4, "shortest_Å": 2.03, "mean_Å": 2.14}, "Ti": {"count": 7, "shortest_Å": 2.53, "mean_Å": 2.99}}, "charge_e": 1.25, "volume_Å³": 15.0, "moment_μB": 0.0, "cell's_moment_μB": 0.4}, "jump_Å": 2.07, "neighbours_left_behind": 8, "other_atoms_that_moved_over_1_Å": ["N 1.1"], "band": [[0.0, 0.0], [0.1, 0.1], [0.5, 0.61], [1.0, 1.3], [1.3, 1.57], [1.5, 2.02], [1.8, 2.75], [2.0, 2.95], [2.1, 2.74]], "other_bands'_tops_eV": ["2.95", "3.77 (unfinished)", "4.01 (unfinished)", "4.05 (unfinished)"], "moved_with_spin": false, "rise_in_the_cell's_pressure_from_start_to_top_GPa": 2.35}, "notes_on_the_results": {"doubts": ["The host settled by 0.5 eV around this guest, so its cell is no longer quite the one that other guests met."]}}], "run_times": ["a search for paths on the learned potential PET-MAD-S 1.6 (121 atoms): 4,721 s on 16 vCPUs (Intel Xeon).", "r²SCAN relaxations and elastic bands in our DFT code, for a guest in a void, 21 runs (121 atoms): 25 to 106 s each on one H100.", "searches for saddles and their ends with a learned potential, and not DFT, 9 runs (121 atoms): 44 to 145 s each on one shared H100.", "searches for lower electronic states, and single points in r²SCAN, PBEsol and RPBE, in our DFT code, 8 runs (120 to 121 atoms): 27 to 125 s each on one H100.", "a search for paths on the learned potential PET-MAD-S 1.6, 4 runs (121 atoms): 1,455 to 2,867 s each on 4 vCPUs (AMD EPYC, Intel Xeon).", "r²SCAN relaxation of an element's crystal in our DFT code (1 atoms): 11 s on 8 vCPUs (AMD EPYC).", "PBEsol relaxation of an element's crystal in our DFT code (1 atoms): 8 s on 8 vCPUs (AMD EPYC).", "RPBE relaxation of an element's crystal in our DFT code (1 atoms): 9 s on 8 vCPUs (AMD EPYC).", "searches for lower electronic states, and single points in r²SCAN, PBEsol and RPBE, in our DFT code, 2 runs (120 atoms): 26 to 29 s each on one H200."]}